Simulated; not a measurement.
{"formula": "Ag2MgGaF7", "space_group": "Imma", "property": "orbital make-up of the electronic states", "method": {"name": "r²SCAN, with Löwdin's projections of the states", "program": "our DFT code", "known_error": "In our tests on 61 crystals, our DFT code and VASP agreed within 0.05 eV on a centre and 1 point on a share nine times in ten, but another choice of orbitals often changes a share by 10 to 60% of itself, and typically moves a centre by 0.1 eV, or by 0.3 for an early metal's d and 0.7 for a metal's p."}, "notes": ["Our DFT code projects the states on free atoms' orbitals, made orthogonal by Löwdin's method, and our own script averages over energy, so counts and shares are approximate.", "A shell's centre is the mean energy of the middle 80% of its filled states, over all its element's atoms, and its marks are the means around their 10% and 90% points. Its count includes its share of the bonds, so a formally empty shell has one too.", "What a shell has below the lowest energy that is counted, as in the 2s bands of N, O and F, is left out, so its count can be short.", "Energies are from the valence-band top, and states are counted down to −12 eV, or −17 for Ga 4s. A shell may have gaps between its marks, so its centre is a mean and needn't be a level. Weight in a distant band can pull a mark far out, and the centre too.", "The shares of the highest filled and the lowest empty state are means over any states that are degenerate with them. Those within 0.3 eV can differ, since a flatter band nearby can outweigh that state.", "The remaining notes are on the crystal's structure and ground state.", "r²SCAN puts Cu's and Ag's filled d levels too high, so such a compound's gap is typically 1 to 2 eV too narrow, and can close."], "caution": "Some of these results are doubtful; see the notes after them.", "structure": {"cell": {"a": 7.255, "b": 10.188, "c": 7.671}, "sites": [["Ag", "4a", 0, 0, 0], ["Ag", "4c", 0.25, 0.25, 0.25], ["Mg", "4d", 0.25, 0.25, 0.75], ["Ga", "4b", 0, 0, 0.5], ["F", "4e", 0, 0.25, 0.8454], ["F", "8h", 0, 0.0919, 0.2831], ["F", "16j", 0.1882, 0.1141, 0.5744]], "relaxed_in": "r²SCAN", "starting_structure": "a calculated one from the Materials Cloud three-dimensional crystals database, as copied in the data set Massive Atomic Diversity"}, "values": {"filled_shells": {"Ag 4d": {"electrons_per_atom": 10.0, "centre_eV": -0.88, "lower_mark_eV": -2.3, "upper_mark_eV": -0.3}, "Ga 4s": {"electrons_per_atom": 0.4, "centre_eV": -7.52, "lower_mark_eV": -7.7, "upper_mark_eV": -6.8}, "Ga 4p": {"electrons_per_atom": 0.6, "centre_eV": -5.53, "lower_mark_eV": -6.1, "upper_mark_eV": -3.7}, "F 2p": {"electrons_per_atom": 5.7, "centre_eV": -4.06, "lower_mark_eV": -5.9, "upper_mark_eV": -2.6}}, "shares_within_0.3_eV_of_the_valence_band_top_percent": {"Ag 4d": 82, "F 2p": 17, "the rest": 1}, "shares_within_0.3_eV_of_the_conduction_band_bottom_percent": {"Ga 4s": 6, "F 2p": 4, "Ag 4d": 1, "Ga 4p": 1, "the rest": 88}, "shares_of_the_highest_filled_state_percent": {"Ag 4d": 81, "F 2p": 18, "the rest": 1}, "shares_of_the_lowest_empty_state_percent": {"Ga 4s": 7, "F 2p": 2, "Ag 4d": 1, "the rest": 90}}, "ground_state": {"method": "r²SCAN", "program": "our DFT code", "energy_above_hull_meV_per_atom": 0, "magnetic_order": "none"}, "notes_on_the_results": {"notes": ["The rest of the states lies in shells that aren't named, such as most elements' outer s, or in no orbital, as between the atoms. At the conduction-band bottom it is so large that the named shells are a poor description. Most metals' empty p shells aren't projected on, so their neighbours' counts and shares take in part of that weight."]}, "run_times": {"this_property": ["Our DFT code, r²SCAN single point with density of states (22 atoms, 5×5×5 k-mesh, 10×10×10 k-mesh for the density of states): 33 s on 16 vCPUs (AMD EPYC)."]}}